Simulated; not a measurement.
{"formula": "C17H16O3", "space_group": "P2_1", "property": "electric field gradients and quadrupole couplings", "method": {"name": "r²SCAN+rVV10", "program": "dft", "known_error": "In our tests on 74 crystals, 83 quadrupole couplings of various elements lay typically 10% from the measured ones, and within 25% four times in five, though small ones can be far off."}, "notes": ["The gradients are for atoms at rest. Vzz is the tensor's principal value of largest size. A coupling is the size of eQVzz/h, for the isotope's tabulated quadrupole moment Q (Stone, IAEA, INDC(NDS)-0833, 2021). A site's number counts its element's sites in the structure's order.", "Our tests had no ²H. Where water or a CH₃, NH₃ or NH₄ group turns, a measured coupling is an average, and can be far smaller.", "The remaining notes are on the crystal's structure and ground state.", "In a crystal of molecules, the gap in r²SCAN+rVV10 was typically 35 to 45% narrower than by G₀W₀ in our tests."], "values": {"sites": {"C1": {"Vzz_1e21_V_per_m2": 3.25, "asymmetry": 0.08}, "C2": {"Vzz_1e21_V_per_m2": 2.12, "asymmetry": 0.33}, "C3": {"Vzz_1e21_V_per_m2": 2.28, "asymmetry": 0.29}, "C4": {"Vzz_1e21_V_per_m2": 2.59, "asymmetry": 0.11}, "C5": {"Vzz_1e21_V_per_m2": 4.65, "asymmetry": 0.08}, "C6": {"Vzz_1e21_V_per_m2": -3.8, "asymmetry": 0.09}, "C7": {"Vzz_1e21_V_per_m2": 3.34, "asymmetry": 0.07}, "C8": {"Vzz_1e21_V_per_m2": -3.5, "asymmetry": 0.07}, "C9": {"Vzz_1e21_V_per_m2": 2.81, "asymmetry": 0.24}, "C10": {"Vzz_1e21_V_per_m2": 2.49, "asymmetry": 0.4}, "C11": {"Vzz_1e21_V_per_m2": 1.99, "asymmetry": 0.33}, "C12": {"Vzz_1e21_V_per_m2": 2.16, "asymmetry": 0.32}, "C13": {"Vzz_1e21_V_per_m2": 1.96, "asymmetry": 0.08}, "C14": {"Vzz_1e21_V_per_m2": 3.98, "asymmetry": 0.34}, "C15": {"Vzz_1e21_V_per_m2": 3.62, "asymmetry": 0.07}, "C16": {"Vzz_1e21_V_per_m2": 4.4, "asymmetry": 0.18}, "C17": {"Vzz_1e21_V_per_m2": 4.72, "asymmetry": 0.18}, "H1": {"Vzz_1e21_V_per_m2": 2.88, "asymmetry": 0.06, "isotope": "2H", "quadrupole_coupling_size_MHz": 0.199, "highest_NQR_line_MHz": 0.152}, "H2": {"Vzz_1e21_V_per_m2": 2.88, "asymmetry": 0.07, "isotope": "2H", "quadrupole_coupling_size_MHz": 0.199, "highest_NQR_line_MHz": 0.153}, "H3": {"Vzz_1e21_V_per_m2": 2.88, "asymmetry": 0.06, "isotope": "2H", "quadrupole_coupling_size_MHz": 0.199, "highest_NQR_line_MHz": 0.152}, "H4": {"Vzz_1e21_V_per_m2": 2.81, "asymmetry": 0.08, "isotope": "2H", "quadrupole_coupling_size_MHz": 0.194, "highest_NQR_line_MHz": 0.149}, "H5": {"Vzz_1e21_V_per_m2": 2.89, "asymmetry": 0.08, "isotope": "2H", "quadrupole_coupling_size_MHz": 0.2, "highest_NQR_line_MHz": 0.154}, "H6": {"Vzz_1e21_V_per_m2": 2.7, "asymmetry": 0.09, "isotope": "2H", "quadrupole_coupling_size_MHz": 0.186, "highest_NQR_line_MHz": 0.144}, "H7": {"Vzz_1e21_V_per_m2": 2.91, "asymmetry": 0.06, "isotope": "2H", "quadrupole_coupling_size_MHz": 0.201, "highest_NQR_line_MHz": 0.154}, "H8": {"Vzz_1e21_V_per_m2": 2.9, "asymmetry": 0.09, "isotope": "2H", "quadrupole_coupling_size_MHz": 0.201, "highest_NQR_line_MHz": 0.155}, "H9": {"Vzz_1e21_V_per_m2": 2.73, "asymmetry": 0.08, "isotope": "2H", "quadrupole_coupling_size_MHz": 0.189, "highest_NQR_line_MHz": 0.145}, "H10": {"Vzz_1e21_V_per_m2": 2.69, "asymmetry": 0.08, "isotope": "2H", "quadrupole_coupling_size_MHz": 0.186, "highest_NQR_line_MHz": 0.143}, "H11": {"Vzz_1e21_V_per_m2": 2.85, "asymmetry": 0.08, "isotope": "2H", "quadrupole_coupling_size_MHz": 0.197, "highest_NQR_line_MHz": 0.152}, "H12": {"Vzz_1e21_V_per_m2": 2.89, "asymmetry": 0.1, "isotope": "2H", "quadrupole_coupling_size_MHz": 0.2, "highest_NQR_line_MHz": 0.155}, "H13": {"Vzz_1e21_V_per_m2": 2.66, "asymmetry": 0.1, "isotope": "2H", "quadrupole_coupling_size_MHz": 0.183, "highest_NQR_line_MHz": 0.142}, "H14": {"Vzz_1e21_V_per_m2": 2.82, "asymmetry": 0.04, "isotope": "2H", "quadrupole_coupling_size_MHz": 0.195, "highest_NQR_line_MHz": 0.148}, "H15": {"Vzz_1e21_V_per_m2": 2.82, "asymmetry": 0.03, "isotope": "2H", "quadrupole_coupling_size_MHz": 0.195, "highest_NQR_line_MHz": 0.147}, "H16": {"Vzz_1e21_V_per_m2": 2.69, "asymmetry": 0.08, "isotope": "2H", "quadrupole_coupling_size_MHz": 0.186, "highest_NQR_line_MHz": 0.143}, "O1": {"Vzz_1e21_V_per_m2": 16.9, "asymmetry": 0.63, "Vzz_axis": "at 31° to its shortest bond (to C)", "isotope": "17O", "quadrupole_coupling_size_MHz": 10.4, "highest_NQR_line_MHz": 2.94}, "O2": {"Vzz_1e21_V_per_m2": 17.2, "asymmetry": 0.71, "Vzz_axis": "at 30° to its shortest bond (to C)", "isotope": "17O", "quadrupole_coupling_size_MHz": 10.7, "highest_NQR_line_MHz": 2.96}, "O3": {"Vzz_1e21_V_per_m2": -17.0, "asymmetry": 0.08, "Vzz_axis": "at 90° to its shortest bond (to C)", "isotope": "17O", "quadrupole_coupling_size_MHz": 10.5, "highest_NQR_line_MHz": 3.16}}}, "structure": {"cell": {"a": 7.557, "b": 5.487, "c": 15.645, "beta": 91.38}, "sites": [["C", "2a", 0.1166, 0, 0.0945], ["C", "2a", 0.1416, 0.4121, 0.5491], ["C", "2a", 0.1554, 0.9582, 0.0095], ["C", "2a", 0.17, 0.8374, 0.1579], ["C", "2a", 0.1809, 0.0064, 0.7327], ["C", "2a", 0.1913, 0.2101, 0.5986], ["C", "2a", 0.1922, 0.4278, 0.4652], ["C", "2a", 0.251, 0.7506, 0.987], ["C", "2a", 0.2649, 0.628, 0.1361], ["C", "2a", 0.2867, 0.4488, 0.2829], ["C", "2a", 0.2934, 0.2431, 0.428], ["C", "2a", 0.2938, 0.025, 0.5632], ["C", "2a", 0.3057, 0.5861, 0.0501], ["C", "2a", 0.3235, 0.4498, 0.1992], ["C", "2a", 0.3435, 0.0437, 0.4789], ["C", "2a", 0.3516, 0.2498, 0.3385], ["C", "2a", 0.3621, 0.5011, 0.8763], ["H", "2a", 0.0432, 0.1618, 0.1114], ["H", "2a", 0.062, 0.554, 0.5773], ["H", "2a", 0.1102, 0.0828, 0.9598], ["H", "2a", 0.1174, 0.0388, 0.7933], ["H", "2a", 0.1398, 0.8747, 0.2239], ["H", "2a", 0.134, 0.8336, 0.7056], ["H", "2a", 0.1528, 0.588, 0.4293], ["H", "2a", 0.2063, 0.5914, 0.3097], ["H", "2a", 0.2807, 0.3454, 0.8941], ["H", "2a", 0.3244, -0.0003, 0.7425], ["H", "2a", 0.3327, 0.8667, 0.6004], ["H", "2a", 0.3791, 0.4235, 0.0342], ["H", "2a", 0.3729, 0.5117, 0.8072], ["H", "2a", 0.4025, 0.2999, 0.1758], ["H", "2a", 0.4233, 0.902, 0.4507], ["H", "2a", 0.4942, 0.4809, 0.9054], ["O", "2a", 0.1309, 0.207, 0.6791], ["O", "2a", 0.2823, 0.724, 0.9025], ["O", "2a", 0.4515, 0.0911, 0.3113]], "relaxed_in": "r²SCAN+rVV10", "starting_structure": "a measured one from the Crystallography Open Database"}, "ground_state": {"method": "r²SCAN+rVV10", "program": "dft", "energy_above_hull_meV_per_atom": 211, "magnetic_order": "none"}, "notes_on_the_results": {"notes": ["By Löwdin's projections, O1's p orbital along the axis of Vzz holds 1.25 electrons, and the two across it 1.72 each on average; O2's p orbital along the axis of Vzz holds 1.25 electrons, and the two across it 1.73 each on average; O3's p orbital along the axis of Vzz holds 1.85 electrons, and the two across it 1.46 each on average. These counts move charge from anions to cations, so they compare only between sites with like neighbours, and to about 0.03 electron. In our tests such counts followed large changes of a gradient, but not always those of about 10%."]}, "run_times": {"this_property": ["r²SCAN+rVV10 single point with electric field gradients (72 atoms, 72 k-points): 52 s on 16 vCPUs (Intel Xeon).", "r²SCAN+rVV10 single point (72 atoms, 72 k-points): 76 s on 16 vCPUs (Intel Xeon).", "Together these used 34 vCPU-minutes."]}}